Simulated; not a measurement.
{"formula": "Ni3Se4", "space_group": "R-3m", "property": "relaxed structure and formation energy", "method": {"name": "r²SCAN+rVV10", "program": "dft", "known_error": "On layered crystals in our tests, it missed measured formation enthalpies by 0.08 eV per atom and volumes by 1.9% on average. Its competing phases and elements may have used any of our builds. Put on one zero, their energies agreed within 0.13 meV per atom in nine of ten, but about one magnetic run in fifty ended in another state."}, "notes": ["The hull is built from a list of measured and predicted phases of these elements, in the same method. Most of those were relaxed by a learned potential and then loosely by DFT, which in a few left the potential's cell as it was.", "In our tests the cohesive energies of 22 transition metals missed by 0.4 eV per atom on average, and a compound carries its elements' errors in proportion.", "The states at the Fermi level are averaged over about 0.1 eV.", "A label such as Ni1 counts that element's sites, in the structure's order.", "The formation energy is relative to ferromagnetic fcc Ni and trigonal Se."], "caution": "Some of these results are doubtful; see the notes after them.", "structure": {"cell": {"a": 3.538, "c": 33.257}, "sites": [["Ni", "3a", 0, 0, 0], ["Ni", "6c", 0, 0, 0.1468], ["Se", "6c", 0, 0, 0.2967], ["Se", "6c", 0, 0, 0.449]], "relaxed_in": "r²SCAN+rVV10", "before_relaxation": {"source": "a guess, made by putting other elements into a known structure and scaling its cell", "space_group": "R-3m", "cell": {"a": 3.735, "c": 33.142}, "sites": [["Ni", "3a", 0, 0, 0], ["Ni", "6c", 0, 0, 0.146], ["Se", "6c", 0, 0, 0.295], ["Se", "6c", 0, 0, 0.443]]}}, "values": {"formation_energy_eV_per_atom": -0.277, "energy_above_hull_meV_per_atom": 100, "cohesive_energy_eV_per_atom": 3.93, "band_gap_eV": 0.0, "states_at_fermi_level_per_eV_per_atom": 0.39, "unenhanced_sommerfeld_coefficient_mJ_per_K2_per_mol_of_atoms": 0.93, "density_g_per_cm3": 6.8, "volume_Å3_per_atom": 17.16, "magnetic_order": "none", "dimensions_of_bonding": 2, "is_polar": false, "nearest_neighbours_Å": {"Ni–Se": 2.29}, "neighbours": {"Ni1": "6 Se at 2.38 Å [NiSe₆ octahedron, angles 84 to 96°]", "Ni2": "3 Se at 2.29 Å and 3 Ni at 2.43 Å", "Se1": "3 Ni at 2.38 Å", "Se2": "3 Ni at 2.29 Å"}, "lowest_mixture_of_other_formulas": [{"formula": "NiSe", "space_group": "P6_3/mmc", "share_of_atoms": 0.571, "formation_energy_eV_per_atom": -0.36, "structure_is_from": "the Materials Project"}, {"formula": "NiSe2", "space_group": "Pa-3", "share_of_atoms": 0.429, "formation_energy_eV_per_atom": -0.346, "structure_is_from": "the Materials Project"}], "energy_above_that_mixture_meV_per_atom": 77}, "measured": ["Measured on Ni3Se4 (C2/m): band gap 0 eV (metallic, no gap).", "Measured on Ni3Se4 (trüstedtite, Fd-3m): density 6.65 g/cm³.", "Measured on Ni3Se4 (trüstedite, Fd-3m): density 6.62 g/cm³ (calculated from X-ray cell).", "Measured on Ni3Se4 (C2/m): volume 16.79 Å³/atom (diffraction)."], "notes_on_the_results": {"notes": ["DFT reaches this structure both by itself and after a learned potential has taken the relaxation's first steps. No distortion of lower symmetry was looked for, except any that an order of spins or orbitals brings, so the crystal may be unstable against one.", "Through its 6 Se, Ni1 shares edges with 6 Ni. Through its 3 Se, Ni2 shares corners with 6 Ni (Ni–Se–Ni 101°).", "The strongest bonds, judged by their lengths, form layers, and the shortest contact between those is Se–Se at 3.33 Å.", "The crystal lies 100 meV per atom above another structure of this formula, one from the Materials Project in space group Fd-3m. That structure has a formation energy of −0.378 eV per atom and 17.4 Å³ per atom, and is listed with 14 atoms in its primitive cell. On its own mesh of k-points, that structure's gap is zero in r²SCAN+rVV10 (a full calculation may find another magnetic order, and a gap that differs by about 1 eV).", "Another structure of this formula, a measured one (COD 9009244) in space group C2/m, lies 67 meV per atom below the crystal.", "No lower state came from starting with parallel or opposed spins."]}, "run_times": {"relaxation_and_ground_state": ["The learned potential PET-OMat, first guess at the structure, which DFT may not use (7 atoms): 11 s on 4 vCPUs (AMD EPYC).", "r²SCAN+rVV10 single point, 8 runs (7 atoms): from 11 s (432 k-points, light settings) to 28 s (432 k-points, spin-polarised, light settings) on 4 vCPUs (Intel Xeon), summing to 2.3 min.", "r²SCAN+rVV10 single point, 3 runs (14 atoms, spin-polarised, light settings): from 10 s (256 k-points) to 23 s (216 k-points) on 16 vCPUs (Intel Xeon), summing to 49 s.", "r²SCAN+rVV10 relaxation, 2 runs (7 atoms): 6 s (784 k-points, 5 steps) and 15 s (432 k-points, 6 steps) on 16 vCPUs.", "r²SCAN+rVV10 relaxation, 3 runs (7 atoms): from 13 s (128 k-points, 5 steps) to 21 s (98 k-points, spin-polarised, 6 steps) on 4 vCPUs (Intel Xeon), summing to 54 s.", "r²SCAN+rVV10 single point with band energies (7 atoms, 432 k-points, bands at 208 k-points): 4 s on 16 vCPUs (AMD EPYC).", "Together these used 33 vCPU-minutes."]}}